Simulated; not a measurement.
{"material": "P6₃/mmc Ho(0001) on P-3m1 Ni₂In₃(01-11)", "family": "joints between two conductors", "design": {"substrate": "Ni2In3", "film": "Ho", "fit": 1}, "method": "One abrupt interface between two stoichiometric slabs in vacuum, at 0 K, with the film strained to the substrate. Indices are on the axes of each space group's standard setting. Each crystal was relaxed beforehand in r²SCAN+rVV10 in VASP. The learned potential PET-MAD ranked its faces and endings, and with D3 chose the arrangement, and but for magnetic metals and some other magnets set the film's thinning and inner displacements and each slab's far face, which DFT holds as they are. r²SCAN+rVV10 in our DFT code (PAW, 480 eV, dipole correction) relaxed up to 6 Å on each side of the interface, and the same atoms of each slab alone, for up to three pairs of endings. The values are those of the pair with the highest work of separation less the cost of its two cuts, which is the potential's less what the bare slabs gain in DFT.", "check_against_measurements": {"summary": "The works were compared with published values for 30 pairs. The 6 pairs of solid elements, whose values rest on estimated surface energies, were 0.27 J/m² off (root mean square), but the 24 of a metal on a carbide, nitride or boride, mostly measured as liquid drops and then raised by 28% (the median by which the solid metals' calculated surface energies exceed their liquids' measured surface tensions), were 1.3 J/m² too high on average, and their differences hardly beat predicting none (1.15 against 1.26 J/m²). The work functions of 41 faces, nearly all of elements, were 0.31 eV off, and 0.11 eV too low on average. Works between other compounds, and the distance, are unchecked. About a fifth of the library was added after this comparison: most of its magnets, ordered alloys and semimetals, every crystal of over 24 atoms, and those with Pr, Nd or a noble gas.", "properties": {"work of separation": {"bar": "missed, with an error in a change of 1.18 J/m², against a bar of 0.45 and 1.44 for predicting no change", "least_change_taken_as_resolved": "1.45 J/m²"}, "contact potential": {"bar": "missed, with an error in a change of 0.41 eV, against a bar of 0.30 and 0.82 for predicting no change", "least_change_taken_as_resolved": "0.45 eV"}}}, "known_limit": "Where our DFT code holds a lanthanide's 4f shell in the core, it uses pslibrary's PAW files with an added f projector. That projector was set by agreement with VASP, so a repeat in VASP isn't wholly independent.", "warnings": ["The 4f electrons of Ho are held in the core, as for a trivalent atom, by pslibrary's PAW files with an added f projector that was set by agreement with VASP.", "Nothing tests how far the two crystals would react in time, or whether this interface could be grown. Other faces, endings or oxygen contents can give very different values."], "substrate": {"formula": "Ni2In3", "space_group": "P-3m1", "lattice_lengths_A": [4.377, 4.377, 5.264], "face": "(01-11)", "cells_in_the_ending": 1, "outer_planes_before_relaxing": "In, Ni at 0.4 Å, In at 1.0 Å, Ni at 1.6 Å", "on_the_relaxed_bare_face": "each element's outermost atom lies at a depth of 0.0 Å for In and 0.4 Å for Ni", "bare_work_function_eV": 4.29}, "film": {"formula": "Ho", "space_group": "P6_3/mmc", "lattice_lengths_A": [3.595, 3.595, 5.544], "face": "(0001)", "cells_in_the_ending": 1, "outer_planes_before_relaxing": "Ho, Ho at 2.8 Å", "note": "The lattice lengths are the unstrained crystal's, and the bare levels the strained film's.", "bare_work_function_eV": 3.4}, "fit": "13 cells of Ho(0001) on 5 of Ni₂In₃(01-11), with [2-750] along [5-1-4-3], in 142.0 Å² and 165 atoms; the film is strained by +0.1% and −2.5% in the plane and +1.1% along its normal", "values": {"work_of_separation_J_per_m2": 2.7, "shortest_distance_across_A": 2.63, "contact_potential_eV": -0.89}, "standard_errors": {}, "definitions": {"work_of_separation_J_per_m2": "The energy to part the interface into two relaxed slabs, with the film still strained.", "shortest_distance_across_A": "The shortest distance between an atom of the substrate and one of the film.", "contact_potential_eV": "The film's work function less the substrate's, on the bare faces that join."}, "search": ["the learned potential PET-MAD, with D3's dispersion, relaxed 32 placings, and has a work of separation of 2.62 J/m² for this one", "Ni₂In₃ ends, before relaxing and in one cell of its face, in In, Ni at 0.4 Å, In at 1.0 Å, Ni at 1.6 Å", "Ho ends, before relaxing and in one cell of its face, in Ho, Ho at 2.8 Å", "the potential has no spin, and was given Y in place of Ho"], "other_endings": [], "bonding": "shortest distance across 2.63 Å (Ho–Ni, the film's atom first); contacts within 1.17 times their covalent radii and 0.7 Å of both atoms' shortest: Ho–Ni 11.3 per nm² at 2.63–3.44 Å, Ho–In 21.8 per nm² at 2.88–3.65 Å", "structure": {"cell_A": [[-10.943, -6.487, 0.0], [10.943, -6.487, 0.0], [0.0, 0.0, 38.4]], "symbols": "In Ni In Ni In In Ni In Ni In In Ni In Ni In In Ni In Ni In In Ni In Ni In In Ni In Ni In In Ni In Ni In In Ni In Ni In In Ni In Ni In In Ni In Ni In In Ni In Ni In In Ni In Ni In In Ni In Ni In In Ni In Ni In In Ni In Ni In In Ni In Ni In In Ni In Ni In In Ni In Ni In In Ni In Ni In In Ni In Ni In Ho Ho Ho Ho Ho Ho Ho Ho Ho Ho Ho Ho Ho Ho Ho Ho Ho Ho Ho Ho Ho Ho Ho Ho Ho Ho Ho Ho Ho Ho Ho Ho Ho Ho Ho Ho Ho Ho Ho Ho Ho Ho Ho Ho Ho Ho Ho Ho Ho Ho Ho Ho Ho Ho Ho Ho Ho Ho Ho Ho Ho Ho Ho Ho Ho", "substrate_atoms": 100, "positions_from_the_learned_potential_A": [[-2.19, -3.52, 6.96], [-4.37, -5.02, 7.45], [-2.19, -6.46, 7.6], [8.76, -7.66, 8.4], [-4.38, -2.79, 8.79], [-4.38, -5.58, 9.96], [6.57, -7.19, 10.32], [-2.19, -2.07, 10.88], [-4.37, -3.41, 11.5], [-2.19, -5.04, 11.84], [6.54, -7.79, 13.02], [-2.18, -2.93, 13.34], [-4.38, -4.32, 13.91], [-2.18, -5.67, 14.49], [8.75, -7.26, 14.91], [-2.18, -3.53, 15.96], [-4.39, -5.18, 16.35], [-6.54, -6.35, 17.31], [-2.18, -1.3, 17.63], [-4.28, -3.04, 17.81], [2.19, -3.52, 6.96], [0.0, -5.02, 7.45], [2.19, -6.46, 7.6], [-8.75, -7.66, 8.4], [0.0, -2.79, 8.79], [-0.0, -5.58, 9.96], [0.0, -0.7, 10.32], [2.19, -2.07, 10.88], [0.0, -3.41, 11.5], [2.19, -5.04, 11.84], [0.02, -1.3, 13.01], [2.2, -2.92, 13.37], [0.01, -4.3, 13.96], [2.21, -5.66, 14.57], [-8.73, -7.24, 14.99], [2.2, -3.5, 16.0], [0.01, -5.16, 16.5], [-2.23, -6.42, 17.05], [-8.73, -7.79, 17.69], [-0.03, -2.8, 17.72], [4.38, -10.01, 6.96], [2.19, -11.51, 7.45], [-6.56, -6.46, 7.6], [4.38, -7.66, 8.4], [2.19, -9.28, 8.79], [-8.75, -5.58, 9.96], [2.19, -7.19, 10.32], [4.38, -8.56, 10.88], [2.19, -9.9, 11.5], [-6.57, -5.04, 11.84], [2.22, -7.78, 13.01], [4.38, -9.41, 13.37], [2.21, -10.8, 13.96], [-6.56, -5.68, 14.58], [4.34, -7.27, 15.02], [4.43, -10.01, 16.03], [2.22, -11.62, 16.48], [-0.01, -12.78, 17.15], [4.39, -7.85, 17.79], [2.17, -9.23, 17.63], [-4.37, -10.01, 6.96], [4.38, -5.02, 7.45], [6.57, -6.46, 7.6], [-4.37, -7.66, 8.4], [4.38, -2.79, 8.79], [4.38, -5.58, 9.96], [-6.56, -7.19, 10.32], [-4.38, -8.56, 10.88], [4.38, -3.41, 11.5], [6.57, -5.04, 11.84], [-6.58, -7.78, 12.99], [-4.38, -9.42, 13.37], [4.39, -4.31, 13.95], [6.56, -5.68, 14.56], [-4.42, -7.31, 14.93], [-4.35, -10.05, 16.06], [4.39, -5.13, 16.45], [2.22, -6.22, 17.38], [-4.36, -7.82, 17.67], [4.41, -2.87, 17.81], [0.0, -10.01, 6.96], [-2.19, -11.51, 7.45], [0.0, -12.95, 7.6], [0.0, -7.66, 8.4], [-2.19, -9.28, 8.79], [8.75, -5.58, 9.96], [-2.19, -7.19, 10.32], [0.0, -8.56, 10.88], [-2.19, -9.9, 11.5], [0.0, -11.53, 11.84], [-2.19, -7.79, 13.01], [0.01, -9.42, 13.34], [-2.2, -10.8, 13.93], [0.0, -12.15, 14.51], [0.04, -7.21, 14.9], [-0.01, -9.99, 15.92], [8.71, -5.19, 16.42], [6.53, -6.49, 17.18], [0.03, -7.78, 17.51], [-2.1, -9.38, 17.76], [-3.39, -8.97, 31.44], [-4.77, -7.44, 28.65], [-3.39, -8.96, 25.75], [-4.78, -7.39, 22.96], [-3.72, -8.92, 20.17], [-0.03, -9.97, 31.44], [-1.4, -8.44, 28.65], [-0.02, -9.95, 25.75], [-1.37, -8.44, 22.77], [0.06, -9.95, 19.84], [-0.87, -6.48, 31.44], [-2.24, -4.95, 28.65], [-0.86, -6.46, 25.75], [-2.27, -5.01, 22.76], [-0.7, -6.4, 19.75], [3.34, -10.97, 31.44], [1.97, -9.44, 28.65], [3.35, -10.95, 25.75], [1.98, -9.48, 22.85], [3.46, -10.9, 19.79], [2.5, -7.47, 31.44], [1.13, -5.94, 28.65], [2.51, -7.46, 25.75], [1.1, -5.91, 22.83], [2.49, -7.56, 20.19], [1.66, -3.98, 31.44], [0.28, -2.45, 28.65], [1.66, -3.97, 25.75], [0.3, -2.5, 22.81], [1.88, -3.87, 19.76], [-4.23, -5.48, 31.44], [-5.61, -3.95, 28.65], [-4.23, -5.46, 25.75], [-5.57, -3.97, 22.77], [-4.22, -5.61, 19.62], [5.87, -8.47, 31.44], [4.49, -6.94, 28.65], [5.87, -8.46, 25.75], [4.43, -6.91, 22.99], [5.86, -8.19, 20.26], [5.02, -4.98, 31.44], [3.65, -3.45, 28.65], [5.03, -4.96, 25.75], [3.68, -3.44, 22.82], [4.88, -5.21, 19.7], [-6.76, -7.97, 31.44], [-8.13, -6.44, 28.65], [-6.75, -7.96, 25.75], [-8.18, -6.39, 22.92], [-6.84, -7.73, 20.23], [-1.71, -2.98, 31.44], [7.86, -7.94, 28.65], [-1.7, -2.97, 25.75], [7.94, -7.9, 22.93], [-1.93, -2.95, 20.07], [8.39, -5.98, 31.44], [7.02, -4.45, 28.65], [8.4, -5.96, 25.75], [6.98, -4.55, 22.76], [8.52, -5.82, 19.61], [0.82, -0.49, 31.44], [-0.56, -11.93, 28.65], [-10.12, -6.96, 25.75], [-0.59, -11.92, 22.79], [0.81, -0.6, 20.0]], "relaxed_positions_A": [[-2.19, -3.52, 6.96], [-4.37, -5.02, 7.45], [-2.19, -6.46, 7.6], [8.76, -7.66, 8.4], [-4.38, -2.79, 8.79], [-4.38, -5.58, 9.96], [6.57, -7.19, 10.32], [-2.19, -2.07, 10.88], [-4.37, -3.41, 11.5], [-2.19, -5.04, 11.84], [6.54, -7.77, 13.03], [-2.2, -2.91, 13.34], [-4.4, -4.3, 13.92], [-2.2, -5.61, 14.48], [8.77, -7.22, 14.95], [-2.23, -3.49, 15.98], [-4.41, -5.14, 16.36], [-6.52, -6.35, 17.25], [-2.22, -1.28, 17.63], [-4.36, -3.03, 17.85], [2.19, -3.52, 6.96], [0.0, -5.02, 7.45], [2.19, -6.46, 7.6], [-8.75, -7.66, 8.4], [0.0, -2.79, 8.79], [-0.0, -5.58, 9.96], [0.0, -0.7, 10.32], [2.19, -2.07, 10.88], [0.0, -3.41, 11.5], [2.19, -5.04, 11.84], [0.01, -1.28, 13.01], [2.2, -2.91, 13.36], [0.01, -4.25, 13.98], [2.2, -5.62, 14.57], [-8.76, -7.2, 14.98], [2.23, -3.46, 16.0], [0.0, -5.09, 16.5], [-2.23, -6.32, 17.06], [-8.72, -7.69, 17.68], [-0.01, -2.67, 17.62], [4.38, -10.01, 6.96], [2.19, -11.51, 7.45], [-6.56, -6.46, 7.6], [4.38, -7.66, 8.4], [2.19, -9.28, 8.79], [-8.75, -5.58, 9.96], [2.19, -7.19, 10.32], [4.38, -8.56, 10.88], [2.19, -9.9, 11.5], [-6.57, -5.04, 11.84], [2.22, -7.76, 13.0], [4.37, -9.4, 13.37], [2.2, -10.78, 13.96], [-6.58, -5.65, 14.58], [4.34, -7.23, 15.03], [4.42, -9.97, 16.01], [2.23, -11.57, 16.53], [-0.02, -12.67, 17.22], [4.38, -7.76, 17.89], [2.13, -9.13, 17.53], [-4.37, -10.01, 6.96], [4.38, -5.02, 7.45], [6.57, -6.46, 7.6], [-4.37, -7.66, 8.4], [4.38, -2.79, 8.79], [4.38, -5.58, 9.96], [-6.56, -7.19, 10.32], [-4.38, -8.56, 10.88], [4.38, -3.41, 11.5], [6.57, -5.04, 11.84], [-6.58, -7.77, 13.01], [-4.39, -9.41, 13.36], [4.39, -4.3, 13.96], [6.56, -5.64, 14.58], [-4.4, -7.27, 14.95], [-4.35, -10.0, 16.09], [4.39, -5.09, 16.48], [2.21, -6.19, 17.34], [-4.33, -7.77, 17.7], [4.41, -2.83, 17.83], [0.0, -10.01, 6.96], [-2.19, -11.51, 7.45], [0.0, -12.95, 7.6], [0.0, -7.66, 8.4], [-2.19, -9.28, 8.79], [8.75, -5.58, 9.96], [-2.19, -7.19, 10.32], [0.0, -8.56, 10.88], [-2.19, -9.9, 11.5], [0.0, -11.53, 11.84], [-2.21, -7.78, 13.0], [0.0, -9.4, 13.32], [-2.21, -10.78, 13.95], [0.0, -12.12, 14.53], [0.02, -7.15, 14.84], [-0.05, -9.95, 15.9], [8.7, -5.11, 16.49], [6.53, -6.45, 17.17], [0.03, -7.66, 17.41], [-2.07, -9.25, 17.8], [-3.37, -9.06, 31.17], [-4.75, -7.53, 28.39], [-3.37, -9.05, 25.48], [-4.72, -7.49, 22.84], [-3.87, -9.04, 20.1], [-0.01, -10.06, 31.17], [-1.38, -8.53, 28.39], [0.0, -10.05, 25.48], [-1.35, -8.6, 22.61], [0.19, -10.17, 19.66], [-0.85, -6.57, 31.17], [-2.22, -5.04, 28.39], [-0.84, -6.55, 25.48], [-2.22, -5.13, 22.63], [-0.69, -6.62, 19.71], [3.36, -11.06, 31.17], [1.99, -9.53, 28.39], [3.37, -11.04, 25.48], [2.04, -9.56, 22.68], [3.73, -10.68, 19.5], [2.52, -7.57, 31.17], [1.15, -6.04, 28.39], [2.53, -7.55, 25.48], [1.15, -6.0, 22.68], [2.58, -7.58, 20.1], [1.68, -4.07, 31.17], [0.3, -2.54, 28.39], [1.68, -4.06, 25.48], [0.38, -2.61, 22.7], [1.87, -3.9, 19.6], [-4.21, -5.57, 31.17], [-5.59, -4.04, 28.39], [-4.21, -5.55, 25.48], [-5.53, -4.05, 22.63], [-4.17, -5.7, 19.62], [5.89, -8.56, 31.17], [4.51, -7.04, 28.39], [5.89, -8.55, 25.48], [4.48, -6.99, 22.88], [5.97, -8.1, 20.28], [5.05, -5.07, 31.17], [3.67, -3.54, 28.39], [5.05, -5.06, 25.48], [3.76, -3.5, 22.62], [4.86, -5.24, 19.62], [-6.74, -8.07, 31.17], [-8.11, -6.54, 28.39], [-6.73, -8.05, 25.48], [-8.16, -6.44, 22.81], [-6.85, -7.59, 20.17], [-1.69, -3.08, 31.17], [7.88, -8.03, 28.39], [-1.68, -3.06, 25.48], [8.02, -8.01, 22.82], [-1.91, -3.05, 19.91], [8.41, -6.07, 31.17], [7.04, -4.54, 28.39], [8.42, -6.05, 25.48], [6.99, -4.7, 22.6], [8.55, -5.86, 19.56], [0.84, -0.58, 31.17], [-0.54, -12.03, 28.39], [-10.1, -7.05, 25.48], [-0.57, -12.02, 22.67], [0.8, -0.71, 19.97]], "largest_force_eV_per_A": 0.061}, "run_times": ["structure search with the learned potential PET-MAD and D3 (165 atoms): 157 s on 16 vCPUs (Intel Xeon).", "r²SCAN+rVV10 relaxation of a slab in our DFT code, 3 runs (65 to 165 atoms): 67 to 2,392 s each on 16 vCPUs (AMD EPYC, Intel Xeon).", "r²SCAN+rVV10 single point of a slab in our DFT code (165 atoms): 845 s on 60 vCPUs (Intel Xeon).", "r²SCAN+rVV10 single point of a slab in our DFT code, 2 runs (65 to 100 atoms): 100 to 424 s each on 16 vCPUs (AMD EPYC, Intel Xeon)."]}